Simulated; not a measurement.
{"formula": "C16H9ClO4", "space_group": "P-1", "property": "relaxed structure and formation energy", "method": {"name": "r²SCAN+rVV10", "program": "dft", "known_error": "On molecular and organic crystals with hydrogen in our tests, none with a Hubbard U, it put 14 formation energies 0.1 eV per atom below their measured enthalpies, and made volumes 5% too small, on average. Its competing phases and elements may have used any of our builds. Put on one zero, their energies agreed within 0.13 meV per atom in nine of ten, but about one magnetic run in fifty ended in another state."}, "notes": ["The hull is built from a list of measured and predicted phases of these elements, in the same method. Most of those were relaxed by a learned potential and then loosely by DFT, which in a few left the potential's cell as it was.", "The formation energy leaves out zero-point energy, which matters with so much hydrogen.", "The cohesive energy is relative to free atoms, and not to free molecules.", "An organic compound can lie far above the hull and still keep, since its bonds change only over high barriers.", "The groups are judged by their atoms' distances, and leave out bonds to metals.", "A label such as C1 counts that element's sites, in the structure's order.", "The formation energy is relative to graphite, H₂ molecules, O₂ molecules and Cl₂ molecules.", "Our list of phases has no other structure of this formula, so none was compared.", "In a crystal of molecules, the gap in r²SCAN+rVV10 was typically 35 to 45% narrower than by G₀W₀ in our tests."], "values": {"formation_energy_eV_per_atom": -0.223, "energy_above_hull_meV_per_atom": 265, "cohesive_energy_eV_per_atom": 5.46, "band_gap_eV": 2.98, "gap_is_direct": true, "least_direct_gap_eV": 2.98, "density_g_per_cm3": 1.64, "volume_Å3_per_atom": 10.14, "magnetic_order": "none", "covalent_groups_of_non_metals_per_formula_unit": {"C16H9ClO4": 1}, "dimensions_of_bonding": 0, "is_polar": false, "nearest_neighbours_Å": {"C–H": 1.08, "C–O": 1.21, "C–C": 1.35, "C–Cl": 1.73}, "neighbours": {"C1, C3, C5, C8, C10, C11, C12, C13 and C15": "1 H at 1.08 to 1.09 Å and 2 C at 1.35 to 1.43 Å (C–C–C 119 to 121°)", "C2 and C9": "3 C at 1.40 to 1.47 Å", "C4 and C6": "1 O at 1.37 Å and 2 C at 1.35 to 1.45 Å", "C7 and C16": "2 O (1 at 1.21 and 1 at 1.37 Å) and 1 C at 1.45 to 1.47 Å", "C14": "2 C at 1.39 Å (122° apart) and 1 Cl at 1.73 Å", "H1, H2, H3, H4, H5, H6, H7, H8 and H9": "1 C at 1.08 to 1.09 Å", "O1 and O3": "2 C at 1.37 Å (119 to 123° apart)", "O2 and O4": "1 C at 1.21 Å", "Cl": "1 C at 1.73 Å"}, "lowest_mixture_of_other_formulas": [{"formula": "C", "share_of_atoms": 0.533}, {"formula": "(H3O)Cl·3H2O", "space_group": "P2_1", "share_of_atoms": 0.467, "formation_energy_eV_per_atom": -1.045, "structure_is_by_analogy": true}], "energy_above_that_mixture_meV_per_atom": 265}, "structure": {"cell": {"a": 6.632, "b": 6.973, "c": 13.939, "alpha": 92.87, "beta": 93.61, "gamma": 108.43}, "sites": [["C", "2i", 0.0733, 0.1365, 0.3711], ["C", "2i", 0.0837, 0.2279, 0.4659], ["C", "2i", 0.0817, 0.4078, 0.6493], ["C", "2i", 0.1062, 0.7638, 0.4982], ["C", "2i", 0.1094, 0.6772, 0.4068], ["C", "2i", 0.1161, 0.9334, 0.6819], ["C", "2i", 0.1978, 0.9691, 0.8511], ["C", "2i", 0.2025, 0.3078, 0.921], ["C", "2i", 0.2299, 0.1195, 0.9334], ["C", "2i", 0.2278, 0.4457, -0.0009], ["C", "2i", 0.2743, 0.31, 0.525], ["C", "2i", 0.2734, 0.4013, 0.6153], ["C", "2i", 0.285, 0.0719, 0.0255], ["C", "2i", 0.2799, 0.3939, 0.0901], ["C", "2i", 0.3108, 0.2089, 0.1046], ["C", "2i", 0.3134, 0.9242, 0.6454], ["H", "2i", 0.0817, 0.4817, 0.7196], ["H", "2i", 0.1624, 0.3472, 0.85], ["H", "2i", 0.2161, 0.1194, 0.3428], ["H", "2i", 0.2094, 0.592, 0.9885], ["H", "2i", 0.2601, 0.6766, 0.3813], ["H", "2i", 0.3071, 0.9266, 0.0353], ["H", "2i", 0.357, 0.1729, 0.1756], ["H", "2i", 0.4209, 0.3011, 0.4978], ["H", "2i", 0.421, 0.4675, 0.6603], ["O", "2i", 0.1332, 0.0411, 0.7687], ["O", "2i", 0.2173, 0.803, 0.8526], ["O", "2i", 0.2963, 0.8408, 0.5527], ["O", "2i", 0.4889, 0.9856, 0.6885], ["Cl", "2i", 0.3114, 0.5703, 0.1867]], "relaxed_in": "r²SCAN+rVV10", "before_relaxation": {"source": "a measured one from the Crystallography Open Database", "space_group": "P-1", "cell": {"a": 6.787, "b": 7.179, "c": 14.098, "alpha": 94.1, "beta": 93.46, "gamma": 106.15}, "sites": [["C", "2i", 0.0634, 0.1322, 0.3688], ["C", "2i", 0.0771, 0.225, 0.4635], ["C", "2i", 0.0794, 0.4022, 0.6459], ["C", "2i", 0.1044, 0.7621, 0.499], ["C", "2i", 0.1062, 0.6771, 0.4084], ["C", "2i", 0.1196, 0.9347, 0.6811], ["C", "2i", 0.1953, 0.9688, 0.8486], ["C", "2i", 0.2027, 0.2994, 0.9221], ["C", "2i", 0.227, 0.1155, 0.9316], ["C", "2i", 0.2317, 0.4333, 0.0007], ["C", "2i", 0.2616, 0.3026, 0.5204], ["C", "2i", 0.2618, 0.3918, 0.6104], ["C", "2i", 0.28, 0.0667, 0.0213], ["C", "2i", 0.283, 0.3809, 0.0889], ["C", "2i", 0.3096, 0.1999, 0.1007], ["C", "2i", 0.3101, 0.9204, 0.6429], ["H", "2i", 0.0813, 0.4628, 0.7067], ["H", "2i", 0.1665, 0.3326, 0.8623], ["H", "2i", 0.1815, 0.1187, 0.3424], ["H", "2i", 0.2168, 0.5568, 0.9942], ["H", "2i", 0.2295, 0.673, 0.3842], ["H", "2i", 0.2958, 0.9436, 0.0282], ["H", "2i", 0.3466, 0.168, 0.1607], ["H", "2i", 0.3848, 0.2943, 0.4975], ["H", "2i", 0.3856, 0.4451, 0.6475], ["O", "2i", 0.1397, 0.0435, 0.7678], ["O", "2i", 0.21, 0.807, 0.8487], ["O", "2i", 0.292, 0.8351, 0.5519], ["O", "2i", 0.4796, 0.9789, 0.6842], ["Cl", "2i", 0.319, 0.552, 0.1867]]}}, "measured": ["Measured at an unlisted temperature: a = 6.787 Å, b = 7.179 Å, c = 14.098 Å, α = 94.10°, β = 93.46° and γ = 106.15° (Ziki et al., Acta Crystallographica E, 2017; COD 2241985). The relaxed volume is 7.2% smaller. In the measured cell, the relaxed fractional coordinates put every atom but H within 0.16 Å of its measured place, and every H within 0.30 Å. A measured place of H is often rough, above all where it was found with X-rays, which hardly see H and put it too near the atom that it is bonded to."], "notes_on_the_results": {"notes": ["DFT reaches this structure both by itself and after a learned potential has taken the relaxation's first steps. No distortion of lower symmetry was looked for, except any that an order of spins or orbitals brings, so the crystal may be unstable against one.", "Its volume ends 7% smaller than in the measured structure from which it began. The calculation leaves out thermal and zero-point expansion.", "The strongest bonds, judged by their lengths, form separate C₁₆H₉O₄Cl groups, and the shortest contact between those is H–H at 2.20 Å. Between atoms other than H it is C–O at 3.18 Å.", "No moments survive from a start with parallel spins.", "The band gap is direct, at Γ. The valence bands are as high at the zone-boundary point k = (0, 0, 0.5), to within 0.01 eV. Here k is in the reciprocal axes of the conventional cell."]}, "run_times": {"relaxation_and_ground_state": ["The learned potential PET-MAD, first guess at the structure, which DFT may not use (60 atoms): 73 s on 4 vCPUs (AMD EPYC).", "r²SCAN+rVV10 single point, 2 runs (60 atoms, 18 k-points, spin-polarised): 13 to 32 s each on 16 vCPUs.", "r²SCAN+rVV10 relaxation, 5 runs (60 atoms): from 22 s (18 k-points, 2 steps) to 34 s (18 k-points, 14 steps) on 16 vCPUs, summing to 2.4 min.", "r²SCAN+rVV10 single point with band energies, 2 runs (60 atoms, 18 k-points): 14 s (bands at 15 k-points) and 37 s (bands at 78 k-points) on 16 vCPUs (Intel Xeon).", "Together these used 68 vCPU-minutes."]}}